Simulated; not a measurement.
{"formula": "V2PtC", "space_group": "P6_3/mmc", "property": "orbital make-up of the electronic states", "method": {"name": "r²SCAN, with Löwdin's projections of the states", "program": "our DFT code", "known_error": "In our tests on 61 crystals, our DFT code and VASP agreed within 0.05 eV on a centre and 1 point on a share nine times in ten, but another choice of orbitals often changes a share by 10 to 60% of itself, and typically moves a centre by 0.1 eV, or by 0.3 for an early metal's d and 0.7 for a metal's p."}, "notes": ["Our DFT code projects the states on free atoms' orbitals, made orthogonal by Löwdin's method, and our own script averages over energy, so counts and shares are approximate.", "A shell's centre is the mean energy of the middle 80% of its filled states, over all its element's atoms, and its marks are the means around their 10% and 90% points. Its count includes its share of the bonds, so a formally empty shell has one too.", "Energies are from the Fermi level, and states are counted down to −12 eV, or −17 for V 3d and C 2p. A shell may have gaps between its marks, so its centre is a mean and needn't be a level. Weight in a distant band can pull a mark far out, and the centre too.", "Densities of states are of both spins, and are converged to about 5%, except beside narrow peaks and in dips. Those at the Fermi level are averaged over about 0.1 eV, so beside a steep edge they take in its tail.", "The rest of the states lies in shells that aren't named, such as most elements' outer s, or in no orbital, as between the atoms. Most metals' empty p shells aren't projected on, so their neighbours' counts and shares take in part of that weight.", "These states are calculated without spin–orbit coupling, which would split Pt 5d."], "structure": {"cell": {"a": 2.881, "c": 13.033}, "sites": [["V", "4f", "1/3", "2/3", 0.5849], ["Pt", "2c", "1/3", "2/3", 0.25], ["C", "2a", 0, 0, 0]], "relaxed_in": "r²SCAN", "starting_structure": "a calculated one, made by putting other elements into a structure from the Materials Project or the Crystallography Open Database and relaxing it with the learned potential PET-OMat"}, "values": {"filled_shells": {"V 3d": {"electrons_per_atom": 3.8, "centre_eV": -2.8, "lower_mark_eV": -6.7, "upper_mark_eV": -0.4}, "Pt 5d": {"electrons_per_atom": 8.9, "centre_eV": -3.92, "lower_mark_eV": -5.7, "upper_mark_eV": -1.7}, "C 2p": {"electrons_per_atom": 3.3, "centre_eV": -4.75, "lower_mark_eV": -6.5, "upper_mark_eV": -3.3}}, "states_at_the_fermi_level_per_eV_per_atom": 0.56, "mean_states_per_eV_per_atom_in_ranges_from_the_fermi_level": {"−1.5 to 0 eV": 0.69, "−0.3 to 0 eV": 0.66, "0 to 0.3 eV": 0.61, "0 to 1.5 eV": 0.87}, "shares_at_the_fermi_level_percent": {"V 3d": 72, "Pt 5d": 20, "C 2p": 2, "the rest": 7}, "states_at_the_fermi_level_per_eV_per_atom_of_its_element": {"V 3d": 0.81, "Pt 5d": 0.44, "C 2p": 0.044}}, "ground_state": {"method": "r²SCAN", "program": "our DFT code", "energy_above_hull_meV_per_atom": 21, "magnetic_order": "none"}, "notes_on_the_results": {"notes": ["Within 1.5 eV of the Fermi level the density of states, per eV and atom and averaged over about 0.1 eV, is highest (1.35) at +1.30 eV. Within 1.5 eV of the Fermi level it is lowest (0.44) at −1.10 eV."]}, "run_times": {"this_property": ["Our DFT code, r²SCAN single point with density of states (8 atoms, 588 k-points, 3,380-point k-mesh for the density of states): 33 s on 4 vCPUs (AMD EPYC)."]}}